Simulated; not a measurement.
{"film": "amorphous In–Ga–Zn oxide (In:Ga:Zn = 1:1:4)", "defect": "an oxygen vacancy", "method": "Plane-wave PAW DFT in VASP 6.6.1, with the potentials In_d, Ga_d_GW, Zn, O and H, at 450 eV, in a periodic amorphous cell of about 72 metal atoms, made self-consistent at the one k-point (¼, ¼, ¼). Each run begins with a rough one in PBEsol, which in a charged cell gives a BRMIX warning, as it starts from neutral atoms. Every run is a single point at a structure that r²SCAN relaxed in our DFT code, in a cell that a learned potential had quenched. A defect's structure is a minimum from a search about one site. It needn't be the lowest there, nor its charge the stable one. The cell has one defect for about 100 O, and a uniform background cancels any charge. Its O are matched to the perfect film's by the least movement, which also names any vacant site, and a distance from the defect is from the nearest of that site and its H. The O K edge is the absorption of X-rays by one O's 1s electron, in the dipole approximation, as the mean of three polarisations. The cell is made self-consistent, without spin, with a whole 1s electron or half of one taken from that O and from the cell, in the meta-GGA r²SCAN or LAK. With that density held, the empty levels are found at four special k-points. A line's energy is its level, plus the cost in total energy of the whole hole in the same functional, plus one constant for each method, which puts crystalline ZnO's highest peak at 537.6 eV, the median of seven published spectra, which span 1.1 eV. Lines are Gaussians, 1 eV wide at half height, and there are no vibrations or excitations of a second electron. Everything is for 528 to 548 eV. The edge is where the cross-section first reaches 0.25 Mb, the mean energy is weighted by it, and a peak is a maximum that stands out by 3% of the highest. An initial-state shift is the depth of r²SCAN's 1s level with no hole, less the mean in the perfect cell. For that, the levels of the half of the atoms that lie furthest from the defect are aligned with the perfect cell's. The O is the hydroxyl's, or at a vacancy the one within 4 Å whose level the vacancy changes most, up or down. It's compared with the O at the same site of the perfect film. A film's spectrum would be the mean over all its O. The initial-state shifts aren't corrected for the charged defect's periodic images or background. In, Ga and Zn count as bonded to O within 2.65, 2.35 and 2.5 Å, and to H within 2.45, 2.2 and 2.25, and H to O within 1.3.", "film's_making": "The film is modelled by 6 cubic, periodic and stoichiometric cells of 156 atoms, with no surface and no hydrogen of their own. A learned potential cooled each from a melt, at 10 K/ps from 1,900 to 700 K, at no pressure. 2 more of this film's cells were dropped for beginning to crystallise. r²SCAN relaxed the cells to zero pressure, though a cube keeps a shear stress of about 1 GPa, and aged them: it put a vacancy (neutral, and +2) or a proton at each O, or a hydride beside each metal atom, relaxed, undid that and relaxed again, and kept any form that was over 0.04 eV lower with no O–O or metal–metal bond. A wider search can still find lower ones. A sputtered or ALD film isn't made so, and its structure may differ.", "known_errors": "At three sites in r²SCAN with a whole hole, a 3×3×3 mesh in place of the four k-points changed the cross-section by 1% on average, and moved the edge and peaks by at most 0.1 eV, though a faint peak can come or go. No larger cell was tried, and no second code has repeated a spectrum.", "lab_check": "Six measured peaks of crystalline β-Ga₂O₃, In₂O₃ and Mg(OH)₂ were compared with our nearest ones. On the scale that we had fixed beforehand, from the highest peaks of ZnO and MgO, r²SCAN's with a whole hole were 1.0 eV off on average, or 30% of the peaks' spacing, which misses our bar of 15%. That matched different peaks of MgO, so after seeing the spectra we set the scale here on ZnO alone. On it the miss is 0.5 eV (15%) with a whole hole in either functional, which is no fresh test. Half a hole does as well on the oxides, but gives no separate first peak in the hydroxide. The heights weren't checked, and we found no measured spectrum of a film like these or of a defect.", "series": "O K edges: oxygen vacancies in amorphous In–Ga–Zn oxide (In:Ga:Zn = 1:1:4)", "cell": {"name": "cell 1, site 103", "atoms_with_no_defect": "In12 Ga12 Zn48 O84", "side_Å": 12.49, "film's_density_g/cm³": 5.7}, "charge": "+2", "metals_about_the_vacant_site_in_the_perfect_film": "InZn3", "atoms_within_4_Å_of_the_defect_or_described_below,_by_their_numbers_in_this_cell,_xyz_in_Å": "the vacant site: 0.00 0.00 0.00; Zn 69: -1.33 -0.32 -1.97; Zn 36: 0.60 -2.29 -0.56; Zn 29: -1.24 0.39 2.06; O 98: 0.41 0.35 -2.49; In 2: 1.15 2.27 0.18; O 112: 1.38 -1.90 1.28; O 145: 2.68 0.82 0.31; O 101: -0.58 2.59 -0.98; O 129: -1.41 -1.49 1.95; O 103: -1.20 -2.22 -1.43; O 85: 0.49 0.38 2.89; Zn 42: 2.46 0.25 -1.81; O 151: 2.21 -1.78 -1.69; O 142: -2.57 1.53 1.49; Zn 53: 2.89 -0.54 1.69; Ga 19: 0.16 -2.16 2.65; O 95: -3.00 0.68 -1.68; O 73: 0.08 2.94 2.05; Ga 22: 0.44 2.29 -2.78; O 79: 2.08 2.33 -1.88; In 9: -2.70 2.44 -0.49", "about_this_form": ["The film doesn't go back once this defect is undone, so its changes include a lasting rearrangement."], "O": "atom 145", "is": "the most changed O within 4 Å", "neighbours_(and_how_many_O_each_metal_has)": "Zn at 1.95 Å (4 O), In at 2.11 Å (5 O), In at 2.18 Å (5 O), Zn at 2.21 Å (5 O)", "from_the_defect_Å": 2.82, "in_the_perfect_film": "Zn at 1.95 Å (4 O), In at 2.09 Å (5 O), In at 2.15 Å (6 O), Zn at 2.31 Å (5 O)", "moved_from_there_Å": 0.12, "initial-state_shift_in_r²SCAN_eV": 0.61, "of_which_the_change_from_the_perfect_film_eV": 0.52, "absorption_in_the_perfect_film": {"cross-section_in_Mb_at_every_0.5_eV_from_528_eV": {"r²SCAN, whole hole": "0.00 0.00 0.00 0.00 0.00 0.02 0.06 0.15 0.34 0.64 0.86 0.89 0.94 0.89 0.85 0.89 0.94 0.93 0.88 0.80 0.65 0.51 0.44 0.42 0.42 0.43 0.41 0.37 0.35 0.32 0.31 0.35 0.36 0.33 0.31 0.34 0.36 0.38 0.40 0.38 0.35", "r²SCAN, half a hole": "0.00 0.00 0.00 0.00 0.02 0.05 0.11 0.21 0.39 0.62 0.77 0.95 1.02 0.92 0.90 0.95 1.05 1.12 1.17 1.10 0.88 0.66 0.58 0.57 0.59 0.56 0.50 0.46 0.42 0.39 0.42 0.44 0.40 0.36 0.36 0.39 0.41 0.44 0.43 0.39 0.38", "LAK, whole hole": "0.00 0.00 0.00 0.00 0.00 0.02 0.07 0.16 0.35 0.65 0.84 0.88 0.93 0.89 0.86 0.89 0.92 0.89 0.82 0.75 0.61 0.49 0.42 0.41 0.40 0.41 0.40 0.35 0.33 0.31 0.30 0.34 0.35 0.33 0.31 0.33 0.36 0.38 0.39 0.38 0.35"}, "peaks_in_eV_(and_Mb)": {"r²SCAN, whole hole": "534.1 (0.94), 536.2 (0.94), 543.8 (0.36), 547.0 (0.40)", "r²SCAN, half a hole": "533.9 (1.03), 537.0 (1.17), 543.4 (0.44), 546.6 (0.44)", "LAK, whole hole": "534.1 (0.94), 536.0 (0.92), 543.9 (0.35), 547.0 (0.39)"}, "edge_eV": {"r²SCAN, whole hole": 531.8, "r²SCAN, half a hole": 531.64, "LAK, whole hole": 531.78}, "mean_energy_eV": {"r²SCAN, whole hole": 538.26, "r²SCAN, half a hole": 538.37, "LAK, whole hole": 538.23}}, "absorption_with_the_defect": {"cross-section_in_Mb_at_every_0.5_eV_from_528_eV": {"r²SCAN, whole hole": "0.00 0.00 0.00 0.00 0.01 0.06 0.17 0.34 0.61 0.76 0.76 0.69 0.70 0.72 0.73 0.80 0.86 0.85 0.84 0.87 0.81 0.58 0.43 0.43 0.46 0.46 0.44 0.40 0.38 0.36 0.33 0.31 0.34 0.35 0.31 0.31 0.34 0.38 0.42 0.45 0.43", "r²SCAN, half a hole": "0.00 0.00 0.00 0.00 0.03 0.10 0.22 0.41 0.63 0.77 0.79 0.82 0.85 0.77 0.76 0.85 0.92 0.95 1.03 1.14 0.99 0.71 0.60 0.61 0.61 0.60 0.55 0.52 0.47 0.42 0.39 0.42 0.43 0.37 0.34 0.36 0.39 0.43 0.48 0.49 0.43", "LAK, whole hole": "0.00 0.00 0.00 0.00 0.02 0.09 0.20 0.37 0.62 0.73 0.71 0.67 0.69 0.71 0.73 0.80 0.84 0.82 0.81 0.84 0.78 0.54 0.41 0.42 0.44 0.43 0.42 0.39 0.37 0.35 0.32 0.30 0.33 0.34 0.31 0.31 0.34 0.38 0.42 0.44 0.42"}, "peaks_in_eV_(and_Mb)": {"r²SCAN, whole hole": "532.7 (0.77), 537.6 (0.88), 540.1 (0.46), 544.3 (0.35)", "r²SCAN, half a hole": "533.9 (0.86), 537.5 (1.14), 543.8 (0.44), 547.3 (0.50)", "LAK, whole hole": "532.6 (0.74), 536.0 (0.84), 537.6 (0.85), 540.0 (0.44), 544.3 (0.34)"}, "edge_eV": {"r²SCAN, whole hole": 531.28, "r²SCAN, half a hole": 531.11, "LAK, whole hole": 531.18}, "mean_energy_eV": {"r²SCAN, whole hole": 538.3, "r²SCAN, half a hole": 538.37, "LAK, whole hole": 538.25}}, "change_from_the_perfect_film_eV": {"edge": {"r²SCAN, whole hole": -0.53, "r²SCAN, half a hole": -0.53, "LAK, whole hole": -0.6}, "mean energy": {"r²SCAN, whole hole": 0.03, "r²SCAN, half a hole": 0.0, "LAK, whole hole": 0.02}}, "run_times": ["r²SCAN ground state, with core levels and field gradients, in VASP, 2 runs (155 to 156 atoms): 586 to 739 s each on 16 vCPUs (AMD EPYC).", "r²SCAN single point with a core hole, and its absorption at that density, in VASP, 2 runs (155 to 156 atoms): 1,170 to 2,131 s each on 16 vCPUs (AMD EPYC, Intel Xeon).", "r²SCAN single point with half a core hole, and its absorption at that density, in VASP, 2 runs (155 to 156 atoms): 1,404 to 1,693 s each on 16 vCPUs (AMD EPYC, Intel Xeon).", "LAK single point with a core hole, and its absorption at that density, in VASP, 2 runs (155 to 156 atoms): 1,721 to 1,776 s each on 16 vCPUs (Intel Xeon).", "LAK ground state, with core levels and field gradients, in VASP, 2 runs (155 to 156 atoms): 525 to 659 s each on 16 vCPUs (Intel Xeon)."]}